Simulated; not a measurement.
{"formula": "Cu2ZnSiTeS3", "space_group": "Cm", "property": "Seebeck coefficient against doping and temperature", "of": {"carriers": "holes"}, "method": {"name": "Boltzmann equation at a constant relaxation time, on HSE06's bands with spin–orbit coupling, as our own script fitted them to its levels and r²SCAN's", "program": "The DFT code and BoltzTraP2 26.3.1", "known_error": "In our only tests with gaps over 1 eV in r²SCAN, on three oxides and TiCoSb, whose gaps reach 2.2 eV, it fell short of all 14 measured coefficients, typically by a third."}, "notes": ["BoltzTraP2 interpolated the bands from 532 k-points that symmetry leaves distinct, and misses further points near the edges by about 1 meV.", "Each mass is that of one parabolic band with as many holes and the same conductivity or Seebeck coefficient.", "The values without an axis are for grains of all orientations side by side. In so low a symmetry the axes are the conductivity's principal ones, which are found anew at each doping and temperature.", "While one sign of carrier conducts, the coefficient depends on how the relaxation time changes with energy, and not on its length. The second set of values has scattering in proportion to the density of states, which in doped crystals missed measurements by more, nearly always falling short, and sometimes had the wrong sign.", "The highest power factor is sought among the dopings of 10¹⁷ to 10²¹ per cm³ that give the coefficient the carriers' own sign, and leave the Fermi level within 0.5 eV of the gap.", "Doping only moves the Fermi level in the static crystal's bands, which is crude at 10²¹ per cm³. Phonon drag and polarons are left out, and whether the crystal can be so doped or so heated isn't calculated.", "The remaining notes are on the crystal's structure and ground state.", "r²SCAN puts Cu's and Ag's filled d levels too high, so such a compound's gap is typically 0.6 to 1.1 eV too narrow, and can close."], "values": {"net_doping_per_cm3": [1e+18, 1e+19, 1e+20, 1e+21], "seebeck_coefficient_microvolt_per_K": {"300 K": [609, 412, 220, 59], "600 K": [686, 487, 290, 105], "900 K": [725, 527, 329, 137]}, "seebeck_coefficient_with_scattering_by_density_of_states_microvolt_per_K": {"300 K": [542, 347, 172, 46], "600 K": [645, 447, 254, 82], "900 K": [691, 493, 296, 110]}, "seebeck_coefficient_by_axis_microvolt_per_K": {"best conducting": {"300 K": [612, 414, 223, 62], "600 K": [689, 490, 293, 107], "900 K": [727, 528, 331, 137]}, "second": {"300 K": [601, 404, 213, 52], "600 K": [675, 477, 280, 95], "900 K": [715, 517, 320, 129]}, "third": {"300 K": [596, 399, 208, 42], "600 K": [670, 471, 274, 93], "900 K": [724, 526, 329, 156]}}, "conductivity_over_relaxation_time_1e18_per_ohm_m_s": {"300 K": [0.037, 0.36, 3.6, 32], "600 K": [0.033, 0.33, 3.3, 29], "900 K": [0.03, 0.3, 3.0, 27]}, "conductivity_over_relaxation_time_by_axis_1e18_per_ohm_m_s": {"best conducting": {"300 K": [0.085, 0.85, 8.4, 77], "600 K": [0.079, 0.79, 7.9, 72], "900 K": [0.072, 0.72, 7.2, 65]}, "second": {"300 K": [0.018, 0.18, 1.7, 14], "600 K": [0.015, 0.15, 1.5, 12], "900 K": [0.013, 0.13, 1.3, 11]}, "third": {"300 K": [0.0068, 0.068, 0.65, 4.5], "600 K": [0.0055, 0.055, 0.54, 4.1], "900 K": [0.0048, 0.047, 0.46, 3.9]}}, "fermi_level_below_the_valence_band_top_eV": {"300 K": [-0.11, -0.05, 0.02, 0.14], "600 K": [-0.29, -0.17, -0.04, 0.13], "900 K": [-0.48, -0.3, -0.12, 0.11]}, "conductivity_mass_in_electron_masses": {"300 K": [0.77, 0.77, 0.78, 0.89], "600 K": [0.84, 0.85, 0.85, 0.96], "900 K": [0.94, 0.94, 0.95, 1.1]}, "seebeck_mass_in_electron_masses": {"300 K": [2.4, 2.5, 2.5, 2.0], "600 K": [2.2, 2.2, 2.2, 1.9], "900 K": [2.0, 2.0, 2.0, 1.8]}, "highest_power_factor_over_relaxation_time_1e10_W_per_m_K2_s": {"300 K": 20, "600 K": 39, "900 K": 53}, "doping_at_that_power_factor_per_cm3": {"300 K": 2e+20, "600 K": 4e+20, "900 K": 6e+20}, "seebeck_coefficient_at_that_power_factor_microvolt_per_K": {"300 K": 155, "600 K": 170, "900 K": 177}, "gap_of_these_bands_eV": 1.84}, "structure": {"cell": {"a": 7.723, "b": 7.565, "c": 6.612, "beta": 124.77}, "sites": [["Cu", "4b", 0, 0.2187, 0], ["Zn", "2a", 0.4912, 0, 0.46], ["Si", "2a", 0.9632, 0, 0.4617], ["Te", "2a", 0.3554, 0, 0.7403], ["S", "2a", 0.8618, 0, 0.7052], ["S", "4b", 0.3581, 0.2681, 0.2246]], "relaxed_in": "r²SCAN", "starting_structure": "a calculated one from the Open Quantum Materials Database"}, "ground_state": {"method": "r²SCAN", "program": "dft", "energy_above_hull_meV_per_atom": 50, "magnetic_order": "none"}, "notes_on_the_results": {"notes": ["The bands are r²SCAN's, corrected by a fit to HSE06's own levels at 51 k-points. Near the edges the fit misses a point that is left out of it by about 3 meV, on average.", "The bands have a gap of 1.84 eV, against a gap of 1.17 eV in r²SCAN with spin–orbit coupling.", "Within 0.3 eV of their top, the valence bands have maxima at a point near k = (0.67, 0, −0.18) (2 valleys). Here k is in the reciprocal axes of the conventional cell. Valleys with a barrier of under 15 meV between them count as one."]}, "run_times": {"this_property": ["r²SCAN+SOC single point with band energies, 7 runs (8 atoms, 60 k-points): from 9 s (bands at 8 k-points) to 30 s (bands at 127 k-points) on 16 vCPUs (AMD EPYC), summing to 2.6 min.", "r²SCAN+SOC single point with band energies (8 atoms, 60 k-points, bands at 5 k-points): 25 s on 4 vCPUs (AMD EPYC).", "Gaussian-process model of a hybrid's correction to the bands, 3 runs: 2 to 3 s each on 4 vCPUs (AMD EPYC), summing to 7 s.", "HSE06+SOC single point with band energies, 2 runs (8 atoms, 3×3×3 k-mesh, light settings): 81 s (bands at 18 k-points) and 94 s (bands at 23 k-points) on 16 vCPUs (AMD EPYC).", "BoltzTraP2, band interpolation and Boltzmann transport (8 atoms, 12 bands, 532 irreducible k-points): 33 s on 4 vCPUs (AMD EPYC).", "BoltzTraP2, band interpolation and search for valleys (8 atoms, 12 bands, 532 irreducible k-points): 26 s on 4 vCPUs (AMD EPYC).", "Together these used 95 vCPU-minutes."]}}